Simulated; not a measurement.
{"material": "amorphous Si₃₈Hf₃₆La₂₆ oxide", "nominal_atomic_percent": {"Hf": 12.54, "La": 9.06, "O": 65.16, "Si": 13.24}, "how_its_cells_were_made": "The learned potential PET-MAD-S 1.6 cooled 6 melts of about 100 atoms (starting temperature 4200 to 4500 K) at 93 to 98 K/ps, with its pressure corrected to DFT's, to 45% of their starting temperature, and then to 300 K in a few ps. VASP, in r²SCAN+rVV10 without spin, then relaxed each glass's atoms and volume at 0 K. Springs kept the hot anions from pairing. So fast a quench leaves more disorder than a real glass has, and the composition may really crystallise or unmix.", "cell": "Number 6 of 6. One cell's values scatter about the glass's.", "atoms_in_the_cell": {"Hf": 13, "La": 8, "O": 66, "Si": 14}, "structure": {"method": "A learned potential's quench, last relaxed in r²SCAN+rVV10 by our DFT code.", "cubic_cell_side_angstrom": 11.413, "positions_angstrom": {"Hf": [[0.14, 10.37, 4.47], [0.84, 2.1, 5.66], [8.13, 6.99, 5.35], [4.22, 4.78, 10.33], [5.29, 7.63, 8.0], [0.36, 9.69, 10.27], [7.64, 2.53, 3.05], [0.19, 6.69, 3.39], [5.5, 11.16, 2.82], [10.04, 4.4, 4.88], [4.1, 0.01, 0.09], [3.63, 10.13, 8.6], [4.23, 8.26, 0.11]], "La": [[4.48, 2.25, 5.42], [0.26, 7.43, 6.78], [6.73, 4.62, 7.37], [8.75, 9.67, 7.52], [6.56, 1.16, 8.59], [10.25, 2.13, 9.24], [11.31, 3.76, 1.74], [8.35, 5.91, 1.87]], "O": [[4.23, 0.19, 7.12], [0.84, 7.81, 9.42], [6.1, 0.52, 0.76], [1.81, 5.76, 8.07], [1.48, 10.93, 3.18], [5.62, 2.67, 7.29], [4.63, 9.2, 6.85], [0.28, 1.11, 7.65], [10.7, 9.06, 0.43], [10.56, 0.74, 5.19], [4.8, 9.78, 1.27], [8.85, 0.9, 7.32], [0.22, 5.7, 5.16], [8.11, 3.34, 9.01], [4.86, 8.84, 9.59], [2.07, 3.31, 6.75], [0.25, 3.79, 8.63], [1.27, 1.64, 1.75], [9.98, 10.39, 3.3], [6.7, 10.79, 6.82], [6.0, 3.81, 10.47], [0.5, 8.38, 4.4], [3.55, 4.72, 0.81], [4.99, 5.79, 8.65], [8.51, 7.73, 11.23], [2.94, 3.78, 9.27], [11.17, 9.89, 6.59], [1.61, 10.38, 8.44], [10.27, 10.04, 9.16], [4.9, 10.81, 4.69], [8.38, 8.97, 4.87], [8.27, 2.12, 4.92], [1.55, 0.02, 5.84], [1.71, 5.51, 2.66], [7.3, 10.5, 3.07], [8.73, 8.47, 2.21], [8.1, 1.02, 10.39], [0.13, 3.19, 4.12], [5.89, 1.62, 3.48], [4.29, 5.46, 3.25], [2.77, 1.41, 11.06], [10.28, 2.93, 6.37], [2.4, 1.83, 4.18], [9.22, 3.91, 3.07], [8.28, 10.34, 0.44], [10.7, 6.0, 1.73], [3.03, 7.98, 8.07], [9.59, 6.41, 3.98], [9.48, 7.55, 6.84], [8.38, 1.38, 1.64], [5.96, 7.1, 11.27], [5.67, 4.29, 5.1], [0.3, 2.72, 11.13], [7.16, 8.11, 8.95], [0.44, 0.17, 10.94], [6.79, 6.42, 3.8], [2.87, 9.84, 10.78], [3.12, 6.64, 10.36], [8.54, 4.08, 0.25], [6.57, 4.21, 2.59], [3.37, 7.27, 1.59], [3.65, 0.59, 2.15], [8.49, 5.07, 5.96], [7.67, 5.72, 9.8], [4.77, 0.05, 9.66], [6.53, 6.99, 6.57]], "Si": [[2.23, 0.89, 2.86], [5.2, 10.59, 6.26], [1.23, 1.45, 0.08], [8.58, 9.62, 3.41], [2.21, 7.02, 9.08], [9.39, 1.58, 5.96], [9.12, 9.0, 0.68], [7.62, 4.15, 10.36], [7.28, 7.23, 10.29], [1.74, 4.08, 8.2], [7.73, 0.48, 0.44], [3.22, 5.72, 2.05], [0.76, 11.05, 7.23], [5.79, 5.12, 3.72]]}}, "density": {"method": "The volume that VASP's r²SCAN+rVV10 gave after the learned potential's quench.", "known_error": "It was 4% from the measured density (root mean square) in 45 oxide glasses and dense films.", "g_per_cm3": 5.45}, "thermal_conductivity": {"method": "Calculated by the harmonic theory of Allen and Feldman, in r²SCAN+rVV10 without spin, by our plane-wave PAW DFT code. That relaxed the cell's atoms again at its volume, to 0.003 eV/Å, and found its force constants by perturbation theory, at 500 eV and Γ. They were interpolated to 4×4×4 wavevectors, with the long-ranged forces of the Born charges. A mode's diffusivity sums its couplings to the others by the heat flux, and we gave that sum's delta function a Gaussian's standard deviation of 1.2 meV, which is four spacings of the lower half of the modes. The modes have Bose–Einstein statistics, and the structure is frozen at every temperature. Anharmonicity, the long free paths of sound waves, any electrons' heat and a film's interfaces are left out.", "known_error": "It usually reads low, and it failed its check on films. For about 55 bulk oxide glasses at room temperature, it gave a median 0.8 of the measured value, and 0.65 to 1.1 for eight in ten. About a quarter of those were measured as diffusivities, which we multiplied by our own heat capacities. For 19 oxide and nitride films the median was 0.8 too, but that range was 0.5 to 1.6, and it predicted the changes between one laboratory's films no better than assuming none. In–Zn and In–Ga–Zn oxides read 0.45 to 0.75, and no oxide of Hf or Zr could be checked. Other temperatures are nearly unchecked, and the cold values can be much lower still, as Si₃N₄'s was at 100 K.", "at_300_k_w_per_m_k": 0.548, "along_x_y_and_z_at_300_k_w_per_m_k": [0.532, 0.547, 0.565], "by_temperature_w_per_m_k": {"100 K": 0.3, "150 K": 0.394, "200 K": 0.462, "250 K": 0.511, "300 K": 0.548, "400 K": 0.598, "500 K": 0.628, "600 K": 0.647}}, "dielectric_response": {"method": "Perturbation theory in r²SCAN+rVV10 by our DFT code, on a shifted 2×2×2 mesh, with the ions' part from the harmonic modes at Γ. One soft mode can dominate that part in a cell.", "known_error": "These weren't themselves checked against measurements. In 356 oxide cells both constants were a median 2% above those of a method in VASP, whose static constant erred by about 25% against measured oxides. That one was 1.6 to 1.8 times too high for five of nine films with much La or Zr, and only 0.4 to 0.6 of the four highest measured constants, those of Nb₂O₅, SrTa₂O₆, LaLuO₃ and a bismuth borate.", "electronic_dielectric_constant": 3.19, "static_dielectric_constant": 10.9, "mean_born_charges_e": {"Hf": 4.54, "La": 3.99, "O": -2.1, "Si": 3.4}}, "run_times": ["r²SCAN+rVV10 relaxation, perturbation theory with a field and Allen–Feldman sums in our DFT code (101 atoms): 766 s on 16 vCPUs (AMD EPYC)."]}